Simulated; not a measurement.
{"formula": "SrAgSb2", "space_group": "P4/nmm", "property": "orbital make-up of the electronic states", "method": {"name": "r²SCAN+rVV10, with Löwdin's projections of the states", "program": "our DFT code", "known_error": "In our tests on 61 crystals, our DFT code and VASP agreed within 0.05 eV on a centre and 1 point on a share nine times in ten, but another choice of orbitals often changes a share by 10 to 60% of itself, and typically moves a centre by 0.1 eV, or by 0.3 for an early metal's d and 0.7 for a metal's p."}, "notes": ["Our DFT code projects the states on free atoms' orbitals, made orthogonal by Löwdin's method, and our own script averages over energy, so counts and shares are approximate.", "A shell's centre is the mean energy of the middle 80% of its filled states, over all its element's atoms, and its marks are the means around their 10% and 90% points. Its count includes its share of the bonds, so a formally empty shell has one too.", "Energies are from the Fermi level, and states are counted down to −12 eV, or −17 for Sb 5s and Sb 5p. A shell may have gaps between its marks, so its centre is a mean and needn't be a level. Weight in a distant band can pull a mark far out, and the centre too.", "Densities of states are of both spins, and are converged to about 5%, except beside narrow peaks and in dips. Those at the Fermi level are averaged over about 0.1 eV, so beside a steep edge they take in its tail.", "The rest of the states lies in shells that aren't named, such as most elements' outer s, or in no orbital, as between the atoms. Most metals' empty p shells aren't projected on, so their neighbours' counts and shares take in part of that weight.", "The empty d shell of Sr is projected on for the shares, and not for the counts.", "The d shell of Sr is wide enough to take in part of the neighbours' states, so its weight at the Fermi level can be too high.", "These states are calculated without spin–orbit coupling, which would split Sb 5p."], "structure": {"origin_choice": 2, "cell": {"a": 4.451, "c": 11.157}, "sites": [["Sr", "2c", 0.25, 0.25, 0.2566], ["Ag", "2a", 0.75, 0.25, 0], ["Sb", "2b", 0.75, 0.25, 0.5], ["Sb", "2c", 0.25, 0.25, 0.8456]], "relaxed_in": "r²SCAN+rVV10", "starting_structure": "a calculated one from the Alexandria database"}, "values": {"filled_shells": {"Ag 4d": {"electrons_per_atom": 9.8, "centre_eV": -4.75, "lower_mark_eV": -5.4, "upper_mark_eV": -3.5}, "Sb 5s": {"electrons_per_atom": 1.8, "centre_eV": -8.95, "lower_mark_eV": -10.3, "upper_mark_eV": -4.6}, "Sb 5p": {"electrons_per_atom": 3.9, "centre_eV": -2.13, "lower_mark_eV": -5.1, "upper_mark_eV": -0.4}}, "states_at_the_fermi_level_per_eV_per_atom": 0.57, "mean_states_per_eV_per_atom_in_ranges_from_the_fermi_level": {"−1.5 to 0 eV": 0.65, "−0.3 to 0 eV": 0.62, "0 to 0.3 eV": 0.51, "0 to 1.5 eV": 0.25}, "shares_at_the_fermi_level_percent": {"Sb 5p": 70, "Sr 4d": 17, "Ag 4d": 7, "Sb 5s": 2, "the rest": 4}, "states_at_the_fermi_level_per_eV_per_atom_of_its_element": {"Sr 4d": 0.38, "Ag 4d": 0.16, "Sb 5s": 0.025, "Sb 5p": 0.79}}, "ground_state": {"method": "r²SCAN+rVV10", "program": "our DFT code", "energy_above_hull_meV_per_atom": 72, "magnetic_order": "none"}, "notes_on_the_results": {"notes": ["Within 1.5 eV of the Fermi level the density of states, per eV and atom and averaged over about 0.1 eV, is highest (0.75) at −1.15 eV. It stays above half of that from −2.43 to +0.38 eV, which reaches beyond those 1.5 eV. Within 1.5 eV of the Fermi level it is lowest (0.091) at +1.40 eV."]}, "run_times": {"this_property": ["Our DFT code, r²SCAN+rVV10 single point with density of states, 2 runs (8 atoms, 256 k-points, 1,350-point k-mesh for the density of states): 12 to 38 s each on 16 vCPUs.", "Of these, the runs added for the analysis of the shells (methods run: r²SCAN+rVV10) used 3.2 vCPU-minutes.", "Of these, the runs added for the analysis of the Fermi level (methods run: r²SCAN+rVV10) used 10 vCPU-minutes.", "A calculation may also rest on runs that weren't added for it."]}}